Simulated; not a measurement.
{"formula": "GaS", "space_group": "P6_3/mmc", "property": "relaxed structure and ground state", "method": {"name": "revPBE", "program": "dft", "in_general": "The crystal is relaxed with density functional theory in a plane-wave PAW code, using revPBE, a GGA functional, with spin. DFT starts from a learned potential's guess (PET-MAD or PET-OMat) where that lies near the starting structure, and from the starting structure too where the guess goes far. A few collinear magnetic orders are tried wherever a moment survives, and the relaxation keeps the starting symmetry unless such an order lowers it. All this is at 0 K, for perfectly ordered crystals, without zero-point energy, spin–orbit coupling, a Hubbard U or long-range dispersion forces."}, "caution": "Some of these results are doubtful; see the notes after them.", "values": {"volume_Å3_per_atom": 30.02, "density_g_per_cm3": 2.81, "formation_energy_eV_per_atom": -0.639, "band_gap_eV": 2.17, "least_direct_gap_eV": 2.25, "magnetic_order": "none"}, "structure": {"cell": {"a": 3.663, "c": 20.67}, "sites": [["Ga", "4f", "1/3", "2/3", 0.1898], ["S", "4f", "1/3", "2/3", 0.6374]], "relaxed_in": "revPBE", "starting_structure": "a measured one from the Crystallography Open Database", "before_relaxation": {"space_group": "P6_3/mmc", "cell": {"a": 3.585, "c": 15.5}, "sites": [["Ga", "4f", "1/3", "2/3", 0.17], ["S", "4f", "1/3", "2/3", 0.6]]}}, "measured": ["Measured at an unlisted temperature: a = 3.585 Å and c = 15.500 Å (Wyckoff, Crystal Structures, volume 1, 1963; COD 9008966). The relaxed volume is 39.2% larger. In the measured cell, the relaxed fractional coordinates put every atom within 0.58 Å of its measured place."], "notes_on_the_results": {"notes": ["Relaxed GaS: space group P6_3/mmc, 8 atoms in the primitive cell, 30.02 Å³ per atom, 2.81 g/cm³", "Neighbours: Ga has 3 S at 2.38 Å and 1 Ga at 2.49 Å [GaS₃, with angles of 101°]. S has 3 Ga at 2.38 Å.", "The strongest bonds, judged by their lengths, form layers, and the shortest contact between those is S–S at 6.06 Å.", "DFT ends in this structure from a learned potential's guess, which lay near the starting structure.", "Formation energy: −0.639 eV per atom, from α-Ga (space group Cmce) and orthorhombic S₈ (space group Fddd).", "Magnetism: no moments survive from a start with parallel spins.", "Band gap (revPBE): 2.17 eV, indirect, from a point near k = (0.08, 0.08, 0) to Γ. At their nearest, the two edges' k-points lie 0.26 Å⁻¹ apart. The least direct gap is 2.25 eV, at Γ. Here k is in the reciprocal axes of the conventional cell."], "on_the_method": {"caveats": ["Its layers, chains or molecules are all but unbound in this functional, so its volume probably depends on where the relaxation stopped."]}}, "run_times": {"this_calculation": ["revPBE single point (8 atoms, 98 k-points, spin-polarised): 8 s on 4 vCPUs (Intel Xeon).", "revPBE relaxation, 3 runs (8 atoms): from 6 s (98 k-points, 2 steps) to 45 s (98 k-points, 19 steps) on 4 vCPUs (Intel Xeon), summing to 64 s.", "revPBE single point with band energies, 2 runs (8 atoms, 98 k-points): 4 s (bands at 11 k-points) and 7 s (bands at 43 k-points) on 4 vCPUs (Intel Xeon).", "Together these used 5.5 vCPU-minutes."]}}